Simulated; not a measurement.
{"formula": "TaAu5", "space_group": "C2/m", "property": "optical response and colour of a metal", "method": {"name": "r²SCAN", "program": "dft", "known_error": "In our tests on 21 metals, its reflectance near 633 nm missed the measured one by 4 percentage points in the median, but by 19 to 28 in copper, TiN and AuAl₂, and in an earlier test by 38 in VN."}, "notes": ["The spectrum is that of independent particles, without local fields or spin–orbit coupling. The free electrons' damping isn't calculated, but taken as 0.1 eV. The transitions between bands are smeared by 0.1 eV, and their lifetimes, which would smooth peaks and dips, are left out.", "A reflectance is a flat surface's at normal incidence, and the colour is that of its mirror reflection in daylight. They and ε are means over polarisations. The film is free-standing and has that mean ε, and the sunlight is AM1.5G. The sphere is far smaller than the wavelength, and a value for a range is a mean over photon energy. The dip is the lowest clear local minimum from 390 to 750 nm, and its place is only rough.", "r²SCAN puts the filled d bands of Au too high, so any transitions from them begin too low, in a true metal by some tenths of an eV.", "The lowest plasmon is taken as the first energy at which ε₁ rises through zero with an ε₂ under 2, or under 5 if that zero is sharp. The strongest peak of energy loss can lie far higher. Over 8 eV ε₁ often grazes zero, so the plasmon can be many eV wide, and another zero could have counted. Its energy hasn't been tested against measurement."], "caution": "The crystal's structure or ground state is in some doubt; see the notes after the results.", "structure": {"cell": {"a": 12.309, "b": 2.862, "c": 6.222, "beta": 105.01}, "sites": [["Ta", "2a", 0, 0, 0], ["Au", "2c", 0, 0, 0.5], ["Au", "4i", 0.3346, 0, 0.6738], ["Au", "4i", 0.3396, 0, 0.161]], "relaxed_in": "r²SCAN", "starting_structure": "a calculated one from the Alexandria database"}, "values": {"unscreened_plasma_energy_of_free_electrons_eV": 4.64, "least_unscreened_plasma_energy_over_polarisations_eV": 3.41, "polarisation_of_plasmon_and_onset": "in the direction in which the crystal conducts best", "lowest_plasmon_eV": 21.34, "interband_onset_eV": null, "reflectance_percent": {"450 nm": 47, "550 nm": 55, "633 nm": 59, "650 nm": 60}, "permittivity_at_633_nm": {"ε1": -5.2, "ε2": 20}, "dip_in_reflectance": {"wavelength_nm": 410, "reflectance_percent": 44}, "interband_ε2": {"0.5 eV": 73, "0.75 eV": 54, "1 eV": 43, "1.25 eV": 33, "1.5 eV": 26, "2 eV": 19, "3 eV": 13, "5 eV": 7.3}, "plasmonic_quality_−ε1/ε2_at_633_nm": 0.27, "colour_CIELAB": {"L*": 79, "a*": 1, "b*": 7, "C*": 8}, "sunlight_absorbed_by_an_opaque_piece_percent": 39, "daylight_through_a_10_nm_film_percent": 27, "width_of_hyperbolic_range_eV": 0.0, "absorption_of_a_small_sphere_in_water_um2_per_um3": {"400 to 700 nm": 17, "700 to 1350 nm": 4.5}, "mean_interband_ε2_from_800_to_2500_nm": 44}, "ground_state": {"method": "r²SCAN", "program": "dft", "energy_above_hull_meV_per_atom": 64, "magnetic_order": "none"}, "notes_on_the_results": {"notes": ["The free electrons' plasma energy is 4.64 eV (5.7 along b, 4.5 along c and 3.4 perpendicular to the bc plane). The plasmon is given for light polarised in the direction in which the crystal conducts best. That polarisation's ε₁ first rises through zero at 3.06 eV, but with an ε₂ of 12 that is too damped to count as a plasmon. The lowest zero that is sharp, or has little loss, is the plasmon at 21.34 eV.", "Up to 8 eV, the mean ε₂ of the transitions between bands has a local peak of 16 at 3.4 eV. For light polarised in the direction in which the crystal conducts best, the ε₂ of the transitions between bands is already over 1 at 0.3 eV, the lowest energy that is looked at, so no onset is given. A clear window, in which it stays under 1 just above the plasmon, is looked for only where the plasmon lies under 5 eV.", "At 633 nm, depending on the polarisation, the reflectance runs from 57 to 61%, a contrast of 5 points by the unrounded values.", "The absorption of a small sphere of it in water has no strong, clear peak between 0.5 and 5 eV, but rises to 71 μm² per μm³ by 5 eV. The sphere's plasmon needs ε₁ near −3.5 and a small ε₂.", "From 2.24 eV to 3.06 eV, ε₁ is negative for one polarisation and positive for another, and that is the widest of several such stretches. But to count as hyperbolic it has to be larger in size than ε₂ in both, and no such range is 0.05 eV wide. Within that stretch it comes nearest at 2.83 eV, where ε is −1.9 + 12i along b and 2.2 + 14i at 27° from c.", "The remaining notes are on the crystal's structure and ground state.", "Another structure of this formula, one from Alexandria in space group P4/mmm, lies 60 meV per atom below the crystal."]}, "run_times": {"this_property": ["r²SCAN single point with independent-particle optics (6 atoms, 600 k-points, 94 bands, k·p interpolation between the k-points): 2.6 min on 4 vCPUs (Intel Xeon)."]}}